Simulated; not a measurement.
{"formula": "Sr2FeNbO6", "space_group": "Fm-3m", "property": "magnetic ground state among collinear orders", "method": {"name": "r²SCAN+U (U = 2.5 eV on Fe)", "program": "dft", "known_error": "On oxides and halides with a U in our tests, it told rightly whether a magnet has a net moment or is an antiferromagnet in 158 of 184, missed measured ordered moments by 0.3 μB on average, and gave an order to 10 of 11 that really have none. Its competing phases and elements may have used any of our builds. Put on one zero, their energies agreed within 0.13 meV per atom in nine of ten, but about one magnetic run in fifty ended in another state."}, "notes": ["The moments are spins alone, and a site's is that within a sphere whose radius is about 0.4 of its atom's shortest bond.", "The crystal lies 7 meV per atom above another structure of this formula, one from OQMD in space group I4/m.", "In our tests on oxides, the gap in r²SCAN with a U missed measured ones by 0.5 eV on average, and was about as often too wide as too narrow."], "caution": "Some of these results are doubtful; see the notes after them.", "values": {"magnetic_order": "antiferromagnetic", "kind_of_order_is_decided_in_this_method": true, "net_moment_μB_per_formula_unit": 0.0, "site_moments_μB": {"Fe": [4.01, -4.01], "O": [0.09, -0.09]}, "list_of_orders": [{"order": "the ground state's order (spins opposed in half of the Fe–Fe pairs at 5.63 Å)", "energy_meV_per_magnetic_atom": -28}, {"order": "spins opposed in 2/3 of the Fe–Fe pairs at 5.63 Å", "energy_meV_per_magnetic_atom": -7.9}, {"order": "parallel spins", "energy_meV_per_magnetic_atom": 0}, {"order": "no moments", "energy_meV_per_magnetic_atom": 2489}]}, "structure": {"cell": {"a": 7.959}, "sites": [["Sr", "8c", 0.25, 0.25, 0.25], ["Fe", "4a", 0, 0, 0], ["Nb", "4b", 0.5, 0.5, 0.5], ["O", "24e", 0.2518, 0, 0]], "relaxed_in": "r²SCAN+U (U = 2.5 eV on Fe)", "starting_structure": "a calculated one from the Materials Project"}, "ground_state": {"method": "r²SCAN+U", "program": "dft", "energy_above_hull_meV_per_atom": 7}, "notes_on_the_results": {"notes": ["By their coarse meshes of k-points, the list's energies can be several meV off.", "Spins are opposed in half of the Fe–Fe pairs at 5.63 Å and in all at 7.96 Å. The spins form alternating (111) layers, 4.6 Å apart.", "This is the lowest state found from four collinear starts. The list's distances and energies, per Fe, are from rougher runs with fewer k-points, on the structure relaxed from parallel spins. With the full k-points, and relaxed only where that promised a gain, this state lies 28 meV per Fe below parallel spins. Relaxing this order promised next to no gain, so its structure is the one to which the parallel start relaxed. In the list, the state at +2489 is a metal."]}}